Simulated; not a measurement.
{"formula": "Ba2MnTeSe2", "space_group": "Pnma", "property": "lattice thermal conductivity", "of": {"temperature_K": 300}, "method": {"name": "the phonons' Boltzmann equation with three-phonon, four-phonon and isotope scattering but none by spins, and wave-like tunnelling between branches, on forces from r²SCAN+rVV10", "program": "The DFT code, phono3py 4.13 and FourPhonon 1.3, with our own scripts for the force constants", "known_error": "In our test of r²SCAN near 300 K on 44 crystals that are bonded in three dimensions, it lay typically 13% above single crystals' measured values and 50% above polycrystals', and one in ten was off by a factor of 2. None of those was a metal or a magnet, or held hydrogen."}, "notes": ["Te and Se are ordered here on sites with like surroundings, over which a real sample may mix them at random. The conductivity is the ordered model's. Scattering by disorder is left out, so the disordered alloy's may be several times lower, above all where it mixes unlike masses.", "The conductivity is a mean over directions, for the perfect lattice as it is at 0 K, whether or not that survives to this temperature.", "The force constants were fitted to the forces in 30 randomly displaced supercells, with Born charges found by perturbation theory with PBEsol+U, on the crystal as relaxed in that, with a U of 3.9 eV on Mn.", "The strongest bonds set the cubic forces' share, which says little of a loosely held atom.", "The carriers' medians are weighted by the heat that each mode carries, and that of the free path needn't be the product of the other two. These medians follow whichever modes still carry the heat, so more scattering can raise them.", "Branches are counted from the lowest at each wavevector.", "The phonons' mesh has 273 wavevectors, and a listed mode's share of the heat is that of all its equivalent wavevectors together. The modes nearest Γ also stand for the longer waves that the mesh misses, so their shares, and those of the lowest frequencies, depend on the mesh.", "Tunnelling between branches is in the conductivity, and is left out of the shares of the heat and of the medians.", "An element's sites are numbered in the order in which the structure lists them.", "The heat capacity and the diffusivity too are the vibrations' alone.", "Wavevectors q are in the reciprocal axes of the conventional cell.", "The values leave out spin–orbit coupling.", "The remaining notes are on the crystal's structure and ground state.", "Without a U, the gap in r²SCAN+rVV10 of a compound with moments on an open d shell can be several times too narrow.", "r²SCAN+rVV10 can choose the wrong magnetic order, or give one to a crystal that really has none."], "values": {"conductivity_W_per_m_K": 1.7, "conductivity_by_axis_W_per_m_K": {"a": 1.6, "b": 2.1, "c": 1.4}, "isotopically_pure_conductivity_W_per_m_K": 1.7, "conductivity_in_100_nm_grains_W_per_m_K": 1.3, "conductivity_by_axis_within_one_100_nm_grain_W_per_m_K": {"a": 1.2, "b": 1.7, "c": 1.0}, "frequency_below_which_heat_is_carried_in_100_nm_grains_cm-1": {"50%": 43, "90%": 88}, "percent_of_heat_by_the_lowest_three_branches_in_100_nm_grains": 41, "lattice_thermal_diffusivity_mm2_per_s": 1.3, "isochoric_heat_capacity_MJ_per_m3_K": 1.26, "heat_carriers": {"median_free_path_nm": 23, "median_speed_km_per_s": 1.7, "median_lifetime_ps": 14, "percent_of_heat_capacity_that_carries_half_the_heat": 1.4}, "frequency_below_which_heat_is_carried_cm-1": {"50%": 35, "90%": 81}, "percent_of_heat_by_frequency_cm-1": {"0 to 20": 22, "20 to 30": 19, "30 to 40": 15, "40 to 50": 13, "50 to 60": 10, "60 to 70": 6, "70 to 80": 5, "80 to 90": 3, "90 to 100": 2, "over 100": 5}, "percent_of_heat_by_branch": {"1": 19, "2": 15, "3": 16, "4": 5, "5": 11, "6": 3, "7 to 72": 31}, "modes_that_carry_the_most_heat": [{"branch": 3, "at": "q = (0, 1/13, 0)", "equivalent_wavevectors": 2, "frequency_cm-1": 19, "speed_km_per_s": 3.4, "lifetime_ps": 52, "percent_of_heat": 2.8}, {"branch": 3, "at": "q = (1/7, 0, 0)", "equivalent_wavevectors": 2, "frequency_cm-1": 17, "speed_km_per_s": 3.3, "lifetime_ps": 60, "percent_of_heat": 2.7}, {"branch": 1, "at": "q = (1/7, 1/13, 0)", "equivalent_wavevectors": 4, "frequency_cm-1": 13, "speed_km_per_s": 1.7, "lifetime_ps": 110, "percent_of_heat": 2.4}, {"branch": 5, "at": "q = (1/7, 1/13, 1/3)", "equivalent_wavevectors": 8, "frequency_cm-1": 34, "speed_km_per_s": 3.2, "lifetime_ps": 15, "percent_of_heat": 2.3}, {"branch": 5, "at": "q = (1/7, 0, 1/3)", "equivalent_wavevectors": 4, "frequency_cm-1": 28, "speed_km_per_s": 3.2, "lifetime_ps": 24, "percent_of_heat": 2.0}, {"branch": 3, "at": "q = (1/7, 1/13, 0)", "equivalent_wavevectors": 4, "frequency_cm-1": 28, "speed_km_per_s": 3.5, "lifetime_ps": 20, "percent_of_heat": 1.9}, {"branch": 1, "at": "q = (1/7, 1/13, 1/3)", "equivalent_wavevectors": 8, "frequency_cm-1": 18, "speed_km_per_s": 1.9, "lifetime_ps": 37, "percent_of_heat": 1.9}, {"branch": 2, "at": "q = (0, 0, 1/3)", "equivalent_wavevectors": 2, "frequency_cm-1": 13, "speed_km_per_s": 2.0, "lifetime_ps": 79, "percent_of_heat": 1.8}], "heat_capacity_weighted_anharmonic_linewidth_percent_of_frequency": 1.3, "cubic_forces_at_classical_thermal_displacements_percent_of_harmonic": 22, "four_phonon_percent_of_heat_carrying_phonons_scattering": 7, "tunnelling_percent_of_conductivity": 8}, "structure": {"cell": {"a": 9.248, "b": 4.597, "c": 18.074}, "sites": [["Ba", "4c", 0.0826, 0.25, 0.2122], ["Ba", "4c", 0.2274, 0.25, 0.9573], ["Mn", "4c", 0.1354, 0.25, 0.6371], ["Te", "4c", 0.0034, 0.25, 0.4016], ["Se", "4c", 0.1823, 0.25, 0.7734], ["Se", "4c", 0.3768, 0.25, 0.5733]], "relaxed_in": "r²SCAN+rVV10", "starting_structure": "a calculated one from the Materials Project"}, "ground_state": {"method": "r²SCAN+rVV10", "program": "dft", "energy_above_hull_meV_per_atom": 0, "magnetic_order": "antiferromagnetic"}, "notes_on_the_results": {"notes": ["The forces are those of the antiferromagnetic state that was calculated, at 0 K. Its spins then have less symmetry than the crystal, so the fit averages the force constants over their domains, and misses the harmonic forces by 0.3%. Heat that the spins carry is left out, and so is their scattering of phonons. That scattering would lower the lattice's part, above all where the spins are disordered. In our test at 300 K, MnF₂, MnO and MnTe, and NiO and Fe₂O₃ with a U, came out at 0.7 to 1.4 times their measured conductivities, but Cr₂O₃ at 3.4 times.", "The conductivity would be 9% higher without four-phonon scattering, and 1% lower in the relaxation-time approximation.", "Our own correction for the longest sound waves, which phono3py's mesh samples poorly, gives 11% of the conductivity.", "The grains' walls are taken to scatter every phonon. The conductivity in grains includes 0.13 W/(m K) of tunnelling, which was calculated again with the walls' scattering added to the modes' widths. The values by axis within one grain include tunnelling.", "Tunnelling isn't calculated again for the mean values without four-phonon scattering and with one isotope of each element, but is held at 0.13 W/(m K).", "By the fitted force constants, the lowest optical mode at Γ is 33 cm⁻¹, moving the atoms mostly along b, with 47% of its kinetic energy on Ba (42% on Ba2), 24% on Te and 21% on Se (20% on Se2); and the lowest mode of the waves that double the cell, at q = (0, 0, 1/2), is 18 cm⁻¹, moving the atoms mostly along b, with 45% of its kinetic energy on Ba (24% on Ba2 and 22% on Ba1), 25% on Se (13% on Se2 and 12% on Se1) and 21% on Te. Under 40 cm⁻¹ the fit can be off by tens of cm⁻¹, and can hide a weak instability. A mode can be low because its atoms are heavy, so these shares needn't show which atom is held most loosely.", "A separate calculation of its harmonic spectrum, by frozen waves, found no imaginary mode at its own wavevectors."]}, "run_times": {"this_property": ["Drawing of randomly displaced supercells: 4 s on 4 vCPUs (AMD EPYC).", "r²SCAN+rVV10 single point, 32 runs (spin-polarised): from 89 s (144 atoms, 2 k-points) to 6.3 min (240 atoms, 2 k-points) on 16 vCPUs (AMD EPYC), summing to 1.7 h.", "r²SCAN+rVV10 single point, out of memory, 2 runs (240 atoms, 2×2×2 k-mesh, spin-polarised): 12 to 14 s each on 16 vCPUs (AMD EPYC).", "PBEsol+U single point, 2 runs (48 atoms, spin-polarised): 16 s (8 k-points) and 66 s (36 k-points) on 16 vCPUs (AMD EPYC).", "PBEsol+U relaxation (48 atoms, 8 k-points, spin-polarised, 5 steps): 33 s on 16 vCPUs (AMD EPYC).", "PBEsol+U single point with band energies, 2 runs (48 atoms, 36 k-points, spin-polarised): 64 s (bands at 5 k-points) and 2.1 min (bands at 34 k-points) on 16 vCPUs (AMD EPYC).", "PBEsol+U DFPT permittivity and Born charges with their ground state (48 atoms, 18 k-points, further k-points of its own for the field's response, spin-polarised): 7.8 min on 16 vCPUs (AMD EPYC).", "phono3py and FourPhonon, phonon Boltzmann transport with three-phonon scattering and randomly sampled four-phonon processes, after a fit of force constants to given forces (24 atoms, 273 three-phonon q-points): 5.8 min on 16 vCPUs (AMD EPYC).", "Together these used 32 vCPU-hours."]}}